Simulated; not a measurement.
{"formula": "TcP3", "space_group": "Pnma", "property": "effective masses", "method": {"name": "r²SCAN without spin–orbit coupling or phonons, as the bare bands' conductivity masses, averaged over each edge's carriers at 300 K", "program": "The DFT code and BoltzTraP2 26.3.1"}, "notes": ["A carrier's mass is the harmonic mean over directions.", "The distance to the next band is the least at one k-point, among the states within 0.1 eV of the edge.", "Coordinates of k are in the reciprocal axes of the conventional cell."], "caution": "Some of these results are doubtful; see the notes after them.", "values": {"electron_mass_mₑ": 1.0, "electron_masses_by_direction_mₑ": {"along a": 0.92, "along c": 1.0, "along b": 1.2}, "electron_density_of_states_mass_mₑ": 2.8, "effective_density_of_conduction_states_at_300_K_per_cm3": 1.2e+20, "conduction_bottom_at": "near k = (0, 0.07, 0)", "distance_to_the_next_conduction_band_eV": 0.04, "hole_mass_mₑ": 1.0, "hole_masses_by_direction_mₑ": {"along a": 0.81, "along c": 1.0, "along b": 1.4}, "hole_density_of_states_mass_mₑ": 1.4, "effective_density_of_valence_states_at_300_K_per_cm3": 4.1e+19, "valence_top_at": "Γ", "distance_to_the_next_valence_band_eV": 0.0}, "structure": {"cell": {"a": 15.386, "b": 3.118, "c": 5.14}, "sites": [["Tc", "4c", 0.1504, 0.25, 0.1501], ["P", "4c", 0.0127, 0.25, 0.3531], ["P", "4c", 0.2934, 0.25, 0.9788], ["P", "4c", 0.3817, 0.25, 0.322]], "relaxed_in": "r²SCAN", "starting_structure": "a calculated one from the Materials Project"}, "ground_state": {"method": "r²SCAN", "program": "dft", "energy_above_hull_meV_per_atom": 0, "magnetic_order": "none"}, "notes_on_the_results": {"notes": ["The conduction band comes within 0.02 eV of its bottom at Γ too.", "The gap of these bands, 0.51 eV, is well under HSE06's with spin–orbit coupling, 0.91, so their edges may be other states than the real ones, or have other shapes.", "The remaining notes are on the crystal's structure and ground state.", "Learned potentials relaxed some other structures of this formula and put them higher, and DFT didn't calculate them, so one may still be lower.", "At its size, the gap in r²SCAN is typically 20 to 40% too narrow, by our tests, and can be under half the real one."], "on_the_method": {"known_error": "These bands' gap is far from HSE06's, which our tests don't cover, and a light band's mass can then be off by a factor of two or more."}}, "run_times": {"this_property": ["r²SCAN single point with band energies, 6 runs (16 atoms, 100 k-points): from 11 s (bands at 51 k-points) to 48 s (bands at 202 k-points) on 4 vCPUs, summing to 3.2 min.", "r²SCAN single point with band energies (16 atoms, 100 k-points, bands at 255 k-points): 3 s on one H100 GPU.", "BoltzTraP2, band interpolation and Boltzmann transport (16 atoms, 8 bands, 731 irreducible k-points): 24 s on 4 vCPUs (AMD EPYC).", "Together these used 14 vCPU-minutes and 3 s of an H100."]}}